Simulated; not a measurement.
{"formula": "Rb3CeBi3S8", "space_group": "R-3m", "property": "relaxed structure and formation energy", "method": {"name": "r²SCAN+rVV10", "program": "dft", "known_error": "On compounds with a large volume per atom in our tests, it missed measured formation enthalpies by 0.06 eV per atom and volumes by 1.7% on average. Its competing phases and elements may have used any of our builds. Put on one zero, their energies agreed within 0.13 meV per atom in nine of ten, but about one magnetic run in fifty ended in another state."}, "notes": ["A learned potential took the relaxation's first steps, and DFT finished it. No distortion of lower symmetry was looked for, except any that an order of spins or orbitals brings, so the crystal may be unstable against one.", "The values with spin–orbit coupling rest on a further run, with no atom moved. All the others leave it out. In our tests on four compounds of Pb, formation energies lay 0.12 eV per atom below measured enthalpies on average without the coupling, and 0.03 below with it.", "The hull is built from a list of measured and predicted phases of these elements, in the same method. Most of those were relaxed by a learned potential and then loosely by DFT, which in a few left the potential's cell as it was.", "Without spin–orbit coupling, which lowers free atoms of Tl, Pb, Bi and Po, the cohesive energy is too high.", "A label such as S1 counts that element's sites, in the structure's order.", "The formation energy is relative to bcc Rb, fcc Ce, rhombohedral Bi and orthorhombic S₈.", "Our list of phases has no other structure of this formula, so none was compared.", "r²SCAN leaves the 4f electron of trivalent Ce at the Fermi level, which can make an insulator a metal. A partly filled 4f shell has several states in r²SCAN, and a calculation can end in one that is up to 0.1 eV per atom above the lowest."], "caution": "Some of these results are doubtful; see the notes after them.", "structure": {"cell": {"a": 8.178, "c": 23.307}, "sites": [["Rb", "9d", 0.5, 0, 0.5], ["Ce", "3a", 0, 0, 0], ["Bi", "9e", 0.5, 0, 0], ["S", "6c", 0, 0, 0.2659], ["S", "18h", 0.1618, 0.8382, 0.0646]], "relaxed_in": "r²SCAN+rVV10", "before_relaxation": {"source": "a calculated one from the Alexandria database", "space_group": "R-3m", "cell": {"a": 8.276, "c": 23.612}, "sites": [["Rb", "9d", 0.5, 0, 0.5], ["Ce", "3a", 0, 0, 0], ["Bi", "9e", 0.5, 0, 0], ["S", "6c", 0, 0, 0.2666], ["S", "18h", 0.1612, 0.8388, 0.0635]]}}, "values": {"formation_energy_eV_per_atom": -1.148, "energy_above_hull_meV_per_atom": 18, "cohesive_energy_eV_per_atom": 3.75, "band_gap_eV": 1.16, "gap_is_direct": false, "least_direct_gap_eV": 1.18, "density_g_per_cm3": 4.72, "volume_Å3_per_atom": 30.0, "magnetic_order": "none", "formation_energy_with_spin_orbit_eV_per_atom": -1.077, "band_gap_with_spin_orbit_eV": 1.07, "least_direct_gap_with_spin_orbit_eV": 1.1, "dimensions_of_bonding": 3, "is_polar": false, "nearest_neighbours_Å": {"Ce–S": 2.74, "Bi–S": 2.83, "Rb–S": 3.3}, "neighbours": {"Rb": "6 S (2 at 3.30 and 4 at 3.33 Å)", "Ce": "6 S at 2.74 Å [CeS₆ octahedron]", "Bi": "6 S (4 at 2.83 and 2 at 2.84 Å) [BiS₆ octahedron, angles 84 to 96°]", "S1": "3 Bi at 2.84 Å and 3 Rb at 3.30 Å", "S2": "1 Ce at 2.74 Å, 2 Bi at 2.83 Å and 2 Rb at 3.33 Å"}, "lowest_mixture_of_other_formulas": [{"formula": "RbBiS2", "space_group": "R-3m", "share_of_atoms": 0.739, "formation_energy_eV_per_atom": -0.934, "structure_is_from": "the Materials Project"}, {"formula": "Ce3S5", "space_group": "Pnma", "share_of_atoms": 0.123, "formation_energy_eV_per_atom": -2.321, "structure_is_by_analogy": true}, {"formula": "RbCe2S6", "space_group": "Immm", "share_of_atoms": 0.092, "formation_energy_eV_per_atom": -1.725, "structure_is_by_analogy": true}, {"formula": "RbBi3S5", "space_group": "C2/m", "share_of_atoms": 0.046, "formation_energy_eV_per_atom": -0.678, "structure_is_by_analogy": true}], "energy_above_that_mixture_meV_per_atom": 18}, "notes_on_the_results": {"notes": ["Through its 6 S, Ce shares edges with 6 Bi. Through its 6 S, Bi shares edges with 2 Ce and 4 Bi. That count leaves out Rb.", "The relaxed crystal is itself among the listed phases, one from Alexandria.", "No moments survive from a start with parallel spins.", "The band gap is indirect, from the zone-boundary point k = (0.5, 0, 0.5) to the zone-boundary point k = (0, 0, 1.5). The least direct gap lies at the zone-boundary point k = (0.5, 0, 0.5). Here k is in the reciprocal axes of the conventional cell.", "Spin–orbit coupling narrows the gap in r²SCAN+rVV10 little, if at all. In our tests on such compounds of Pb, Bi or Po, that gap was typically 20 to 30% narrower than HSE06's, which may itself be too wide.", "Its Ce comes out tetravalent, with no moment, which is doubtful in a compound without N, O, F or Cl: in our tests Ce was trivalent in all 30 such compounds that had a gap and a measured structure, though most of their formulas ask for that. So the real crystal, if it exists, may have moments on Ce, and then a narrower gap or none, whatever the method's usual error."]}, "run_times": {"relaxation_and_ground_state": ["The learned potential PET-MAD, first guess at the structure, which DFT may not use (15 atoms): 15 s on 4 vCPUs (AMD EPYC).", "r²SCAN+rVV10 single point, 3 runs (15 atoms): from 12 s (16 k-points) to 29 s (25 k-points, spin-polarised) on 4 vCPUs (Intel Xeon), summing to 64 s.", "r²SCAN+rVV10 relaxation (15 atoms, 25 k-points, 5 steps): 15 s on 16 vCPUs (Intel Xeon).", "r²SCAN+rVV10 single point with band energies, 4 runs (15 atoms, 25 k-points): from 9 s (bands at 37 k-points) to 11 s (bands at 30 k-points) on 16 vCPUs (Intel Xeon), summing to 42 s.", "r²SCAN+rVV10+SOC single point with band energies (15 atoms, 16 k-points, bands at 10 k-points): 15 s on 16 vCPUs (Intel Xeon).", "Together these used 24 vCPU-minutes."]}}